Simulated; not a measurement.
{"formula": "Y5Sb2Te2", "space_group": "Cmce", "property": "relaxed structure and formation energy", "method": {"name": "r²SCAN+rVV10", "program": "dft", "known_error": "On compounds with a large volume per atom in our tests, it missed measured formation enthalpies by 0.06 eV per atom and volumes by 1.7% on average. Its competing phases and elements may have used any of our builds. Put on one zero, their energies agreed within 0.13 meV per atom in nine of ten, but about one magnetic run in fifty ended in another state."}, "notes": ["A learned potential took the relaxation's first steps, and DFT finished it. No distortion of lower symmetry was looked for, except any that an order of spins or orbitals brings, so the crystal may be unstable against one.", "The values with spin–orbit coupling rest on a further run, with no atom moved and the spins started along c. All the others leave it out.", "The hull is built from a list of measured and predicted phases of these elements, in the same method. Most of those were relaxed by a learned potential and then loosely by DFT, which in a few left the potential's cell as it was.", "In our tests the cohesive energies of 22 transition metals missed by 0.4 eV per atom on average, and a compound carries its elements' errors in proportion.", "The states at the Fermi level are averaged over about 0.1 eV.", "A label such as Y1 counts that element's sites, in the structure's order.", "The formation energy is relative to hcp Y (ferromagnetic in r²SCAN+rVV10, unlike the real metal; the moments lower that metal by about 40 meV per Y atom), rhombohedral Sb and trigonal Te.", "Our list of phases has no other structure of this formula, so none was compared."], "caution": "Some of these results are doubtful; see the notes after them.", "structure": {"cell": {"a": 15.266, "b": 8.065, "c": 8.088}, "sites": [["Y", "4a", 0, 0, 0], ["Y", "16g", 0.1348, 0.1576, 0.3421], ["Sb", "8f", 0, 0.1451, 0.6434], ["Te", "8d", 0.1997, 0, 0]], "relaxed_in": "r²SCAN+rVV10", "before_relaxation": {"source": "a calculated one from the Alexandria database", "space_group": "Cmce", "cell": {"a": 15.415, "b": 8.089, "c": 8.095}, "sites": [["Y", "4a", 0, 0, 0], ["Y", "16g", 0.1349, 0.1583, 0.3419], ["Sb", "8f", 0, 0.1443, 0.6426], ["Te", "8d", 0.1996, 0, 0]]}}, "values": {"formation_energy_eV_per_atom": -1.282, "energy_above_hull_meV_per_atom": 85, "cohesive_energy_eV_per_atom": 4.87, "band_gap_eV": 0.0, "states_at_fermi_level_per_eV_per_atom": 0.68, "unenhanced_sommerfeld_coefficient_mJ_per_K2_per_mol_of_atoms": 1.59, "density_g_per_cm3": 6.29, "volume_Å3_per_atom": 27.66, "magnetic_order": "ferromagnetic", "kind_of_order_is_decided_in_this_method": false, "net_moment_μB_per_formula_unit": 0.84, "formation_energy_with_spin_orbit_eV_per_atom": -1.278, "band_gap_with_spin_orbit_eV": 0.0, "states_at_fermi_level_with_spin_orbit_per_eV_per_atom": 0.69, "dimensions_of_bonding": 3, "is_polar": false, "nearest_neighbours_Å": {"Y–Te": 3.05, "Y–Sb": 3.06}, "neighbours": {"Y1": "2 Te at 3.05 Å, 4 Sb (2 at 3.09 and 2 at 3.11 Å) and 8 Y (4 at 3.67 and 4 at 3.68 Å)", "Y2": "3 Sb (1 at 3.06 and 2 at 3.19 Å), 3 Te (1 at 3.10 and 2 at 3.20 Å) and 4 Y at 3.60 to 3.82 Å", "Sb": "8 Y at 3.06 to 3.19 Å and 1 Sb at 3.29 Å", "Te": "7 Y (1 at 3.05, 2 at 3.10 and 4 at 3.20 Å)"}, "lowest_mixture_of_other_formulas": [{"formula": "Y2SbTe", "space_group": "R-3m", "share_of_atoms": 0.444, "formation_energy_eV_per_atom": -1.527, "structure_is_by_analogy": true}, {"formula": "Y6SbTe2", "space_group": "Pnma", "share_of_atoms": 0.333, "formation_energy_eV_per_atom": -1.059, "structure_is_by_analogy": true}, {"formula": "Y3Sb2Te", "space_group": "Immm", "share_of_atoms": 0.222, "formation_energy_eV_per_atom": -1.506, "structure_is_from": "OQMD"}], "energy_above_that_mixture_meV_per_atom": 85}, "notes_on_the_results": {"notes": ["Through its 2 Te, Y1 shares corners with 12 Y (Y–Te–Y 72 to 145°). Through its 3 Te, Y2 shares edges with 2 Y, and corners with 14 Y (Y–Te–Y 71 to 145°). That count leaves out Sb.", "The magnetic order is undecided, since the lowest states are too close to rank with confidence. DFT often gives a metal weak moments that the real one lacks, so this one's may not be real."]}, "run_times": {"relaxation_and_ground_state": ["The learned potential PET-MAD, first guess at the structure, which DFT may not use (18 atoms): 17 s on 4 vCPUs (Intel Xeon).", "r²SCAN+rVV10 single point (18 atoms, 16 k-points, spin-polarised): 54 s on 4 vCPUs (AMD EPYC).", "r²SCAN+rVV10 single point, 12 runs (18 atoms): from 8 s to 72 s (both of those: 72 k-points, spin-polarised, light settings) on 16 vCPUs, summing to 5.8 min.", "r²SCAN+rVV10 relaxation, 3 runs (18 atoms): from 8 s (90 k-points, 4 steps) to 29 s (90 k-points, spin-polarised, 5 steps) on 16 vCPUs (AMD EPYC), summing to 51 s.", "r²SCAN+rVV10 single point with band energies (18 atoms, 200 k-points, bands at 100 k-points, spin-polarised): 86 s on 16 vCPUs (AMD EPYC).", "r²SCAN+rVV10 single point with density of states (18 atoms, 36 k-points, 288-point k-mesh for the density of states, spin-polarised): 40 s on 16 vCPUs (AMD EPYC).", "r²SCAN+rVV10+SOC single point with density of states (18 atoms, 36 k-points, 288-point k-mesh for the density of states): 57 s on 16 vCPUs (AMD EPYC).", "Together these used 2.7 vCPU-hours."]}}